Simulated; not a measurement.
{"formula": "WSe2", "space_group": "P6_3/mmc", "property": "the optical frequencies, with the atoms that move in each", "method": {"name": "lattice dynamics at Γ, starting from the crystal as relaxed in r²SCAN0", "program": "our DFT code", "run_in": "r²SCAN0", "as_run": ["Our DFT code calculated the vibrations at Γ by perturbation theory in r²SCAN0, for the relaxed crystal."], "in_general": "The harmonic frequencies at the zone centre of the primitive cell are calculated in the ground state's own method and magnetic order, for a metal or an insulator. They leave out the longitudinal shift, anharmonicity and the rest of the zone, so they can't show that a crystal is stable. Against 15 or more crystals' measurements, r²SCAN's and HSE06's highest frequency was typically 2 or 3% off, more if soft. Our DFT code gives the force constants, or VASP the forces on displaced atoms, from which our own scripts take them. The scripts impose the crystal's symmetry and the acoustic sum rule, and find the modes."}, "notes": ["Our DFT code calculated the vibrations at Γ by perturbation theory in r²SCAN0, for the relaxed crystal."], "caution": "Some of these results are doubtful; see the notes after them.", "values": {"lowest_optical_vibration_at_Γ_in_cm⁻¹": 15, "highest_vibration_at_Γ_without_the_longitudinal_shift_in_cm⁻¹": 325}, "structure": {"cell": {"a": 3.285, "c": 13.756}, "sites": [["W", "2c", "1/3", "2/3", 0.25], ["Se", "4f", "1/3", "2/3", 0.6299]], "relaxed_in": "r²SCAN0", "starting_structure": "a measured one from the Crystallography Open Database"}, "notes_on_the_results": {"notes": ["Optical vibrations at Γ in cm⁻¹, each with the element that has the largest share of its kinetic energy: 15 (×2, 54% W), 22 (54% W), 183 (×2, 100% Se), 184 (×2, 100% Se), 261 (×2, 54% Se), 261 (×2, 54% Se), 262 (100% Se), 263 (100% Se), 324 (54% Se), 325 (54% Se). In a polar crystal these are the transverse frequencies.", "The lowest frequency is too near zero to tell whether the crystal would distort, since for such a vibration a real one under 20 cm⁻¹ can't be told from an imaginary one.", "Each element's frequency in cm⁻¹, if one of its atoms moved in every primitive cell, all in step, with the other atoms held, as a root mean square over sites and directions: W 193 and Se 211. That leaves out the forces between an atom and its own copies, the nearest 3.3 Å away, so an atom that moved alone could be far faster. The root mean square of all the frequencies at Γ, with the three acoustic ones as zero, is 205 cm⁻¹."], "on_the_method": {"caveats": ["The lowest frequency is too near zero to tell whether the crystal would distort, since for such a vibration a real one under 20 cm⁻¹ can't be told from an imaginary one."]}}, "run_times": {"this_calculation": ["Our DFT code, r²SCAN0 DFPT Γ-point phonons with their ground state (6 atoms, 128 k-points): 88 s on 32 vCPUs (AMD EPYC)."]}}